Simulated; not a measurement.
{"formula": "BaSr3Mg2", "space_group": "P4mm", "property": "electric field gradients and quadrupole couplings", "method": {"name": "r²SCAN", "program": "dft", "known_error": "In our tests on 74 crystals, 83 quadrupole couplings of various elements lay typically 10% from the measured ones, and within 25% four times in five, though small ones can be far off."}, "notes": ["The gradients are for atoms at rest. Vzz is the tensor's principal value of largest size. A coupling is the size of eQVzz/h, for the isotope's tabulated quadrupole moment Q (Stone, IAEA, INDC(NDS)-0833, 2021). A site's number counts its element's sites in the structure's order."], "caution": "Some of these results are doubtful; see the notes after them.", "structure": {"cell": {"a": 4.269, "c": 14.86}, "sites": [["Ba", "1a", 0, 0, 0], ["Sr", "1a", 0, 0, 0.2844], ["Sr", "1b", 0.5, 0.5, 0.4949], ["Sr", "1b", 0.5, 0.5, 0.771], ["Mg", "1a", 0, 0, 0.6333], ["Mg", "1b", 0.5, 0.5, 0.1507]], "relaxed_in": "r²SCAN", "starting_structure": "a calculated one from the Open Quantum Materials Database"}, "values": {"sites": {"Ba": {"Vzz_1e21_V_per_m2": -3.0, "asymmetry": 0.0, "isotope": "137Ba", "quadrupole_coupling_size_MHz": 17.1, "highest_NQR_line_MHz": 8.57}, "Sr1": {"Vzz_1e21_V_per_m2": 0.64, "asymmetry": 0.0, "isotope": "87Sr", "quadrupole_coupling_size_MHz": 4.69, "highest_NQR_line_MHz": 0.781}, "Sr2": {"Vzz_1e21_V_per_m2": -0.39, "asymmetry": 0.0, "isotope": "87Sr", "quadrupole_coupling_size_MHz": 2.88, "highest_NQR_line_MHz": 0.479}, "Sr3": {"Vzz_1e21_V_per_m2": 0.59, "asymmetry": 0.0, "isotope": "87Sr", "quadrupole_coupling_size_MHz": 4.34, "highest_NQR_line_MHz": 0.724}, "Mg1": {"Vzz_1e21_V_per_m2": 0.16, "asymmetry": 0.0, "Vzz_axis": "along c", "isotope": "25Mg", "quadrupole_coupling_size_MHz": 0.787, "highest_NQR_line_MHz": 0.236}, "Mg2": {"Vzz_1e21_V_per_m2": 0.23, "asymmetry": 0.0, "Vzz_axis": "along c", "isotope": "25Mg", "quadrupole_coupling_size_MHz": 1.11, "highest_NQR_line_MHz": 0.333}}}, "ground_state": {"method": "r²SCAN", "program": "dft", "energy_above_hull_meV_per_atom": 31, "magnetic_order": "none"}, "notes_on_the_results": {"notes": ["At Ba, Sr1, Sr2 and Sr3, a coarser mesh of k-points may change the gradient by up to a quarter, or by 0.04 × 10²¹ V/m² where it is small."]}, "run_times": {"this_property": ["r²SCAN single point with electric field gradients (6 atoms, 1,536 k-points): 14 s on 16 vCPUs (AMD EPYC).", "r²SCAN single point with electric field gradients (6 atoms, 726 k-points): 24 s on 4 vCPUs (AMD EPYC).", "Together these used 5.3 vCPU-minutes."]}}